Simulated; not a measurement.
{"formula": "PtCr2Te6", "space_group": "P-31m", "property": "relaxed structure and formation energy", "method": {"name": "r²SCAN+rVV10", "program": "dft", "known_error": "On layered crystals in our tests, it missed measured formation enthalpies by 0.08 eV per atom and volumes by 1.9% on average. Its competing phases and elements may have used any of our builds. Put on one zero, their energies agreed within 0.13 meV per atom in nine of ten, but about one magnetic run in fifty ended in another state."}, "notes": ["A learned potential took the relaxation's first steps, and DFT finished it. No distortion of lower symmetry was looked for, except any that an order of spins or orbitals brings, so the crystal may be unstable against one.", "The values with spin–orbit coupling rest on a further run, with no atom moved and the spins started along c. All the others leave it out.", "The hull is built from a list of measured and predicted phases of these elements, in the same method. Most of those were relaxed by a learned potential and then loosely by DFT, which in a few left the potential's cell as it was.", "In our tests the cohesive energies of 22 transition metals missed by 0.4 eV per atom on average, and a compound carries its elements' errors in proportion.", "The states at the Fermi level are averaged over about 0.1 eV.", "The formation energy is relative to fcc Pt, antiferromagnetic bcc Cr and trigonal Te.", "Our list of phases has no other structure of this formula, so none was compared.", "r²SCAN+rVV10 can give a metal moments that are too large, or that the real one lacks, and can choose the wrong order."], "structure": {"cell": {"a": 6.813, "c": 5.835}, "sites": [["Pt", "1a", 0, 0, 0], ["Cr", "2c", "1/3", "2/3", 0], ["Te", "6k", 0.3324, 0, 0.2516]], "relaxed_in": "r²SCAN+rVV10", "before_relaxation": {"source": "a calculated one from the Alexandria database", "space_group": "P-31m", "cell": {"a": 6.8, "c": 5.979}, "sites": [["Pt", "1a", 0, 0, 0], ["Cr", "2c", "1/3", "2/3", 0], ["Te", "6k", 0.3354, 0, 0.2486]]}}, "values": {"formation_energy_eV_per_atom": -0.372, "energy_above_hull_meV_per_atom": 26, "cohesive_energy_eV_per_atom": 3.55, "band_gap_eV": 0.0, "states_at_fermi_level_per_eV_per_atom": 0.44, "unenhanced_sommerfeld_coefficient_mJ_per_K2_per_mol_of_atoms": 1.05, "density_g_per_cm3": 7.54, "volume_Å3_per_atom": 26.06, "magnetic_order": "antiferromagnetic", "kind_of_order_is_decided_in_this_method": true, "net_moment_μB_per_formula_unit": 0.0, "formation_energy_with_spin_orbit_eV_per_atom": -0.368, "band_gap_with_spin_orbit_eV": 0.0, "states_at_fermi_level_with_spin_orbit_per_eV_per_atom": 0.41, "dimensions_of_bonding": 2, "is_polar": false, "nearest_neighbours_Å": {"Pt–Te": 2.7, "Cr–Te": 2.71}, "neighbours": {"Pt": "6 Te at 2.70 Å [PtTe₆ octahedron, angles 87 to 93°]", "Cr": "6 Te at 2.71 Å [CrTe₆ octahedron, angles 86 to 93°]", "Te": "1 Pt at 2.70 Å and 2 Cr at 2.71 Å"}, "shortest_distances_of_other_pairs_Å": {"Pt–Cr": 3.93, "Cr–Cr": 3.93}, "lowest_mixture_of_other_formulas": [{"formula": "Cr5Te8", "space_group": "C2/m", "share_of_atoms": 0.578, "formation_energy_eV_per_atom": -0.442, "structure_is_from": "the Materials Project"}, {"formula": "PtTe2", "space_group": "P-3m1", "share_of_atoms": 0.333, "formation_energy_eV_per_atom": -0.427, "structure_is_from": "the Materials Project"}, {"formula": "Te", "share_of_atoms": 0.089}], "energy_above_that_mixture_meV_per_atom": 26}, "notes_on_the_results": {"notes": ["Through its 6 Te, Pt shares edges with 6 Cr. Through its 6 Te, Cr shares edges with 3 Pt and 3 Cr.", "The strongest bonds, judged by their lengths, form layers, and the shortest contact between those is Te–Te at 3.68 Å."]}, "run_times": {"relaxation_and_ground_state": ["The learned potential PET-OMat, first guess at the structure, which DFT may not use (9 atoms): 9 s on 4 vCPUs (AMD EPYC).", "r²SCAN+rVV10 single point, 2 runs (9 atoms): 12 s (4×4×4 k-mesh, spin-polarised) and 12 s (252 k-points, light settings) on 4 vCPUs (AMD EPYC).", "r²SCAN+rVV10 single point, 9 runs (spin-polarised, light settings): from 7 s (9 atoms, 252 k-points) to 30 s (18 atoms, 144 k-points) on 16 vCPUs (AMD EPYC), summing to 2.8 min.", "r²SCAN+rVV10 relaxation, 5 runs (spin-polarised): from 21 s (9 atoms, 252 k-points, 6 steps) to 45 s (18 atoms, 320 k-points, 5 steps) on 16 vCPUs (AMD EPYC), summing to 2.6 min.", "r²SCAN+rVV10 single point with band energies (18 atoms, 320 k-points, bands at 72 k-points, spin-polarised): 55 s on 16 vCPUs (AMD EPYC).", "r²SCAN+rVV10 single point with density of states (18 atoms, 48 k-points, 384-point k-mesh for the density of states, spin-polarised): 24 s on 16 vCPUs (AMD EPYC).", "r²SCAN+rVV10+SOC single point with density of states (18 atoms, 48 k-points, 384-point k-mesh for the density of states): 66 s on 16 vCPUs (AMD EPYC).", "Together these used 2.1 vCPU-hours."]}}